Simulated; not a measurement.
{"formula": "W2RhB2", "space_group": "P4/mbm", "property": "plasma frequency and Fermi velocity", "method": {"name": "r²SCAN", "program": "The DFT code and BoltzTraP2 26.3.1", "known_error": "In our tests on 28 metals, its plasma frequencies missed the measured ones by 13% in the median and were mostly too high, most of all in the magnets Fe and FeSn, at 1.7 and 2.6 times the measured."}, "notes": ["BoltzTraP2 interpolated the bands from 441 irreducible k-points. The sums over the Fermi surface are at 300 K, without spin–orbit coupling. The plasma frequency is Drude's, unscreened. All electrons are taken to have one mean free path λ, which isn't calculated. Correlations that make electrons heavier are left out."], "caution": "The crystal's structure or ground state is in some doubt; see the notes after the results.", "structure": {"cell": {"a": 5.536, "c": 3.635}, "sites": [["W", "4g", 0.1697, 0.6697, 0], ["Rh", "2b", 0, 0, 0.5], ["B", "4h", 0.385, 0.885, 0.5]], "relaxed_in": "r²SCAN", "starting_structure": "a calculated one from the Alexandria database"}, "values": {"plasma_frequency_eV": 3.6, "rms_fermi_velocity_1e5_m_per_s": 4.15, "resistivity_times_mean_free_path_1e-16_ohm_m2": 16.4, "lowest_plasma_frequency_eV": 3.28, "highest_plasma_frequency_eV": 3.74, "resistivity_times_mean_free_path_along_best_axis_1e-16_ohm_m2": 15.4, "resistivity_times_mean_free_path_along_worst_axis_1e-16_ohm_m2": 18.7}, "ground_state": {"method": "r²SCAN", "program": "dft", "energy_above_hull_meV_per_atom": 83, "magnetic_order": "none"}, "notes_on_the_results": {"notes": ["The plasma frequency is 3.74 eV in the ab plane and 3.28 along c, with a root mean square of 3.60. On their own k-mesh, these sums have 0.32 states per eV and atom at the Fermi level.", "The resistivity times λ is 15.4 × 10⁻¹⁶ Ω m² in the ab plane and 18.7 along c, with a harmonic mean of 16.4.", "The remaining notes are on the crystal's structure and ground state.", "Another structure of this formula, one built by analogy with a form of W₂CoB₂, in space group Immm, lies 73 meV per atom below the crystal."]}, "run_times": {"this_property": ["r²SCAN single point with band energies (10 atoms, 384 k-points, bands at 80 k-points): 27 s on 4 vCPUs (Intel Xeon).", "r²SCAN single point with band energies, 4 runs (10 atoms, 384 k-points): from 7 s (bands at 180 k-points) to 10 s (bands at 320 k-points) on 16 vCPUs (Intel Xeon), summing to 34 s.", "BoltzTraP2, band interpolation and Boltzmann transport, 3 runs (10 atoms, 6 bands): from 3 s (80 irreducible k-points) to 4 s (441 irreducible k-points) on 4 vCPUs (AMD EPYC), summing to 10 s.", "Together these used 12 vCPU-minutes."]}}